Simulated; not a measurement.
{"material": "amorphous SiO₂/largely crystalline HfO₂ with an oxide layer of 75% Mo and 25% Sc", "family": "dipole layers between amorphous silica and largely crystalline hafnia", "design": {"dopant": "Sc", "codopant": "Mo", "share": 75}, "added_cations_1e14_per_cm2": {"Mo": 5.44, "Sc": 1.81}, "method": "Learned potentials made this structure. NEP89 quenched the two films, and PET-MAD relaxed them, and then, with every mass set to 25 u, melted the middle of the stack at 5000 K, held it at 3200 K for 4.5 ps, cooled it to 1400 K in 9 ps and then to 100 K, and relaxed it. r²SCAN at 500 eV (PAW, Γ point, dipole correction) then relaxed it for up to 12 steps, towards 0.12 eV/Å. Atoms tagged 0 stayed where the potentials put them, and those tagged 2 moved as one body. The undoped stacks' and crystalline oxides' values were calculated beforehand in the DFT code, with the same PAW files. A threshold shift is the vacuum step of a blank, which is the same stack with a layer of HfO₂, less this stack's.", "check_against_measurements": "This method missed its check: for six elements, differences between mean shifts were 0.32 V off, where 0.25 was allowed and predicting no change gives 0.44. That supports a large change's direction, and not its size. The other quantities are unchecked. No measured shift was compared for Mo. Measured with Sc alone, in other stacks: −0.05 V for a whole film of its oxide, with fixed charge taken out (Adachi et al., ECS Transactions 11(4), 157, 2007).", "limits": "There is no silicon channel, gate metal or fixed charge, and the layer was put at the interface by hand. The potentials have no explicit long-range electrostatics. PET-MAD's energies favour large dipoles more than r²SCAN's do, so it probably exaggerates differences between layers. The slab's free faces can set its gap. The melt's height is fixed by an assumed volume for each oxide, which the added thickness mostly repeats.", "note": "This is one small glass. Its step scatters from glass to glass by 0.6 to 1.2 V, depending on the layer, so only the mean of many is a prediction. A state's shares are as the DFT code divides it among the atoms, and another division would give other shares.", "zero_of_the_shifts": "The blank only adds HfO₂ to HfO₂, which should shift nothing, yet its vacuum step lies 0.26 ± 0.05 V from that of the stack with no layer, for an unknown cause. So the zero of these shifts is unsure by about that much, and those from the blank were mostly more negative than the measured ones. This layer's mean shift is negative from the blank and positive from the stack with no layer, so the calculation doesn't show which way it moves a threshold.", "threshold_shift_of_all_cells_V": {"mean": -0.142, "standard_error": 0.07, "cells": 127, "mean_from_the_stack_with_no_layer": 0.121}, "r2SCAN": {"vacuum_step_hafnia_less_silica_eV": -2.033, "slab_gap_eV": 2.761, "highest_filled_state_shares": {"O": 0.96, "Si": 0.03, "Hf": 0.0, "Mo": 0.0, "Sc": 0.01}, "lowest_empty_state_shares": {"O": 0.42, "Si": 0.01, "Hf": 0.03, "Mo": 0.54, "Sc": 0.0}, "threshold_shift_V": 0.358, "largest_force_left_eV_per_angstrom": 0.102, "dopants": {"Mo": {"effective_coordination_number": 3.86, "oxygen_bond_angstrom": 1.772, "share_of_its_oxygens_on_Si": 0.21, "share_of_its_oxygens_on_Hf": 0.46}, "Sc": {"effective_coordination_number": 4.99, "oxygen_bond_angstrom": 2.066, "share_of_its_oxygens_on_Si": 0.3, "share_of_its_oxygens_on_Hf": 0.6}}, "Si_O_Si_bridges": 44, "oxygens_on_one_Si": 8, "O_O_bonds": 0}, "structure_from_the_learned_potentials": {"cell_angstrom": [10.5, 10.5, 31.0], "elements": "O O O Si O O O Si Si Si O O O O Si O O O O O O O O O O Si Si O O O Si Si O Si O O Si O O O Si Si Si O Si O O Si O O O O O O O O Si O Si O O Si Si O Si O Si Si O Si O O O Hf O O Hf O O Hf O O O Hf O O Hf Hf Hf O O Hf Hf O O O Hf Hf O O O O O O O Hf O Hf Hf Hf O O O O O O O Hf O O Hf O O Hf O Hf O O O Hf Hf O Hf O O O O O O O O Hf Hf O Mo O O O O O O Mo Sc Mo O O O O O O O O O O O Mo O Mo O Sc O Mo O", "tags": "10011101101011011000001010011010111000100000101001110010001011000011011122122111111212222111221121222212211112121222111122112111111121211222212111111111111111111111111111111", "positions_angstrom": [[7.104, 9.534, 13.045], [8.244, 7.063, 5.493], [1.873, 1.411, 7.312], [2.432, 2.336, 12.737], [2.039, 3.751, 11.91], [2.397, 5.996, 10.386], [1.326, 9.439, 7.581], [7.172, 6.14, 11.273], [9.634, 2.575, 9.929], [7.905, 9.722, 8.788], [6.424, 1.591, 12.1], [9.821, 8.393, 6.771], [6.398, 7.574, 11.383], [1.028, 2.07, 13.578], [4.308, 3.884, 6.701], [2.673, 0.903, 11.938], [6.063, 2.509, 9.761], [9.495, 9.501, 9.118], [7.973, 9.884, 5.577], [5.726, 4.216, 5.978], [7.394, 2.097, 5.845], [3.8, 10.243, 7.806], [9.024, 0.968, 13.283], [7.485, 3.846, 7.894], [7.367, 5.855, 9.67], [7.238, 3.66, 6.281], [0.405, 1.994, 7.061], [10.477, 2.26, 11.283], [8.702, 6.361, 11.89], [1.698, 5.361, 8.048], [3.375, 7.55, 13.324], [2.68, 9.256, 8.429], [4.29, 4.106, 10.887], [3.149, 9.92, 11.484], [8.364, 1.709, 10.28], [7.784, 0.582, 7.907], [1.443, 4.853, 6.517], [3.001, 4.612, 6.007], [3.822, 2.726, 13.428], [8.394, 4.509, 5.503], [8.338, 4.94, 8.752], [3.43, 1.327, 7.702], [1.965, 6.646, 8.987], [0.536, 7.417, 9.044], [5.838, 8.775, 12.327], [4.382, 4.26, 8.305], [9.332, 4.164, 9.78], [0.031, 8.687, 8.174], [7.431, 8.528, 7.75], [2.529, 9.674, 9.993], [4.786, 9.762, 11.538], [4.916, 8.072, 13.475], [0.649, 3.451, 6.424], [0.347, 5.81, 5.714], [6.943, 10.2, 10.046], [4.195, 2.248, 6.614], [9.213, 5.822, 6.029], [9.158, 5.789, 7.656], [6.855, 1.314, 10.574], [9.852, 1.128, 6.181], [3.387, 6.021, 12.696], [10.061, 2.189, 12.874], [8.248, 0.815, 6.354], [3.086, 7.684, 8.368], [8.273, 8.459, 6.334], [10.147, 2.132, 8.457], [2.99, 4.989, 11.496], [4.647, 3.229, 9.54], [3.798, 1.894, 9.174], [7.872, 0.084, 14.003], [2.61, 8.658, 12.388], [6.569, 4.909, 12.101], [9.237, 0.977, 23.231], [5.313, 9.814, 23.932], [7.752, 2.188, 20.945], [4.039, 2.671, 25.13], [5.512, 6.134, 23.62], [7.69, 9.614, 20.782], [9.568, 7.877, 22.877], [3.602, 4.157, 21.101], [8.986, 4.539, 16.802], [9.834, 5.778, 21.568], [8.405, 10.059, 18.314], [2.932, 7.697, 24.876], [4.607, 6.049, 21.212], [1.145, 4.347, 23.437], [5.406, 2.601, 23.589], [7.866, 0.934, 24.768], [0.475, 6.343, 23.419], [8.644, 2.252, 18.7], [5.506, 0.784, 19.694], [9.067, 0.689, 20.259], [2.692, 4.35, 24.739], [3.493, 9.652, 25.325], [9.039, 3.744, 22.983], [7.264, 6.992, 22.475], [0.074, 2.545, 23.696], [6.284, 2.714, 19.646], [6.112, 8.082, 24.421], [6.961, 5.922, 25.117], [3.899, 4.254, 23.094], [6.427, 4.32, 23.213], [8.657, 9.717, 15.222], [8.826, 9.455, 24.73], [1.238, 8.292, 23.967], [8.45, 5.855, 18.339], [10.073, 9.638, 21.217], [3.903, 0.765, 21.049], [8.973, 3.949, 20.953], [8.088, 7.556, 24.291], [2.628, 7.639, 14.772], [9.235, 2.604, 25.249], [2.565, 2.329, 21.335], [1.562, 2.68, 25.302], [1.663, 6.105, 25.181], [1.216, 0.688, 23.761], [7.069, 7.331, 19.491], [8.613, 7.773, 21.039], [0.293, 9.241, 17.267], [9.622, 7.217, 19.4], [10.324, 9.784, 23.168], [3.966, 7.724, 23.218], [7.353, 4.665, 19.836], [1.773, 9.655, 18.946], [6.25, 10.491, 25.507], [5.385, 6.11, 19.26], [5.084, 2.601, 21.421], [10.346, 2.368, 21.019], [2.857, 0.933, 19.169], [3.315, 7.892, 21.205], [1.417, 2.356, 19.634], [4.459, 6.193, 15.438], [7.999, 4.248, 24.615], [4.57, 8.037, 19.566], [6.53, 0.873, 23.203], [1.902, 6.506, 21.857], [9.884, 4.645, 19.224], [6.76, 2.686, 25.098], [9.391, 5.98, 24.627], [3.916, 0.875, 23.254], [4.118, 5.962, 25.139], [6.064, 9.347, 19.639], [2.792, 1.07, 24.9], [4.798, 4.114, 19.446], [2.916, 7.198, 16.589], [2.886, 8.84, 17.338], [0.128, 6.046, 13.962], [2.472, 9.758, 21.003], [6.084, 3.85, 14.824], [5.015, 9.517, 21.585], [4.129, 3.796, 16.736], [9.131, 5.449, 13.461], [0.806, 6.073, 20.056], [5.325, 4.796, 16.114], [7.999, 5.933, 14.626], [9.268, 3.565, 13.287], [1.987, 4.371, 19.918], [6.218, 2.194, 17.571], [0.874, 2.885, 17.685], [1.439, 6.466, 16.959], [6.729, 0.841, 14.935], [5.91, 9.795, 17.481], [4.127, 0.948, 16.137], [3.962, 6.325, 17.851], [8.578, 7.514, 16.983], [5.744, 0.808, 16.53], [1.877, 7.756, 19.63], [9.095, 9.183, 16.925], [6.485, 5.448, 17.506], [5.647, 3.272, 12.858], [0.315, 0.593, 19.188], [9.625, 2.936, 17.318], [9.37, 1.83, 16.059]]}, "structure_after_r2SCAN": {"cell_angstrom": [10.5, 10.5, 31.0], "elements": "O O O Si O O O Si Si Si O O O O Si O O O O O O O O O O Si Si O O O Si Si O Si O O Si O O O Si Si Si O Si O O Si O O O O O O O O Si O Si O O Si Si O Si O Si Si O Si O O O Hf O O Hf O O Hf O O O Hf O O Hf Hf Hf O O Hf Hf O O O Hf Hf O O O O O O O Hf O Hf Hf Hf O O O O O O O Hf O O Hf O O Hf O Hf O O O Hf Hf O Hf O O O O O O O O Hf Hf O Mo O O O O O O Mo Sc Mo O O O O O O O O O O O Mo O Mo O Sc O Mo O", "tags": "10011101101011011000001010011010111000100000101001110010001011000011011122122111111212222111221121222212211112121222111122112111111121211222212111111111111111111111111111111", "positions_angstrom": [[7.246, 9.402, 12.921], [8.244, 7.063, 5.493], [1.873, 1.411, 7.312], [2.518, 2.317, 12.704], [2.118, 3.724, 11.871], [2.403, 5.97, 10.371], [1.326, 9.439, 7.581], [7.236, 6.104, 11.254], [9.659, 2.579, 9.919], [7.905, 9.722, 8.788], [6.408, 1.528, 12.061], [9.821, 8.393, 6.771], [6.402, 7.492, 11.347], [1.111, 2.035, 13.521], [4.308, 3.884, 6.701], [2.787, 0.879, 11.927], [6.093, 2.482, 9.714], [9.495, 9.501, 9.118], [7.973, 9.884, 5.577], [5.726, 4.216, 5.978], [7.394, 2.097, 5.845], [3.8, 10.243, 7.806], [9.227, 0.769, 13.076], [7.485, 3.846, 7.894], [7.366, 5.852, 9.65], [7.238, 3.66, 6.281], [0.405, 1.994, 7.061], [10.595, 2.22, 11.192], [8.762, 6.334, 11.868], [1.698, 5.361, 8.048], [3.48, 7.492, 13.273], [2.68, 9.256, 8.429], [4.367, 4.094, 10.862], [3.213, 9.883, 11.478], [8.39, 1.734, 10.331], [7.784, 0.582, 7.907], [1.443, 4.853, 6.517], [3.001, 4.612, 6.007], [3.886, 2.732, 13.417], [8.394, 4.509, 5.503], [8.338, 4.94, 8.752], [3.43, 1.327, 7.702], [1.965, 6.646, 8.987], [0.536, 7.417, 9.044], [5.907, 8.714, 12.282], [4.382, 4.26, 8.305], [9.338, 4.168, 9.783], [0.031, 8.687, 8.174], [7.431, 8.528, 7.75], [2.552, 9.65, 10.005], [4.844, 9.688, 11.503], [5.004, 8.05, 13.473], [0.649, 3.451, 6.424], [0.347, 5.81, 5.714], [6.962, 10.196, 10.041], [4.195, 2.248, 6.614], [9.213, 5.822, 6.029], [9.158, 5.789, 7.656], [6.881, 1.3, 10.549], [9.852, 1.128, 6.181], [3.522, 5.997, 12.605], [10.165, 2.09, 12.771], [8.248, 0.815, 6.354], [3.086, 7.684, 8.368], [8.273, 8.459, 6.334], [10.147, 2.132, 8.457], [3.055, 4.965, 11.446], [4.68, 3.21, 9.513], [3.798, 1.894, 9.174], [8.174, -0.166, 13.852], [2.681, 8.634, 12.413], [6.711, 4.845, 12.09], [9.71, 0.589, 22.942], [5.787, 9.426, 23.643], [8.214, 1.834, 20.656], [4.513, 2.283, 24.841], [5.986, 5.746, 23.33], [8.158, 9.256, 20.505], [10.042, 7.495, 22.588], [4.009, 3.819, 20.835], [9.405, 4.186, 16.495], [10.328, 5.398, 21.276], [8.832, 9.707, 18.023], [3.406, 7.309, 24.587], [5.094, 5.681, 20.979], [1.618, 3.959, 23.148], [5.88, 2.213, 23.3], [8.34, 0.546, 24.479], [0.949, 5.955, 23.13], [9.084, 1.863, 18.382], [5.954, 0.42, 19.46], [9.511, 0.33, 19.97], [3.166, 3.962, 24.45], [3.967, 9.264, 25.036], [9.517, 3.362, 22.697], [7.74, 6.612, 22.188], [0.548, 2.157, 23.407], [6.703, 2.371, 19.415], [6.585, 7.694, 24.132], [7.435, 5.534, 24.828], [4.372, 3.866, 22.805], [6.9, 3.932, 22.924], [9.033, 9.384, 14.935], [9.3, 9.067, 24.441], [1.712, 7.904, 23.678], [8.881, 5.481, 18.021], [10.545, 9.256, 20.919], [4.348, 0.395, 20.781], [9.429, 3.591, 20.666], [8.561, 7.168, 24.002], [2.753, 7.396, 14.728], [9.709, 2.216, 24.96], [3.007, 1.964, 21.048], [2.035, 2.292, 25.013], [2.136, 5.717, 24.892], [1.69, 0.3, 23.472], [7.527, 6.987, 19.235], [9.092, 7.408, 20.744], [0.726, 8.912, 16.972], [10.068, 6.821, 19.109], [10.797, 9.396, 22.879], [4.44, 7.336, 22.929], [7.8, 4.32, 19.581], [2.188, 9.283, 18.736], [6.724, 10.103, 25.218], [5.861, 5.757, 19.04], [5.518, 2.236, 21.16], [10.799, 2.005, 20.72], [3.296, 0.534, 18.909], [3.771, 7.503, 20.943], [1.868, 1.984, 19.334], [4.616, 5.848, 15.198], [8.472, 3.86, 24.326], [5.023, 7.664, 19.322], [7.003, 0.485, 22.914], [2.418, 6.03, 21.576], [10.311, 4.259, 18.914], [7.234, 2.298, 24.809], [9.865, 5.592, 24.338], [4.39, 0.487, 22.965], [4.591, 5.574, 24.85], [6.514, 8.979, 19.391], [3.265, 0.682, 24.611], [5.232, 3.774, 19.217], [3.252, 6.818, 16.447], [3.33, 8.455, 17.191], [0.132, 5.82, 13.914], [2.928, 9.381, 20.77], [6.324, 3.569, 14.718], [5.474, 9.146, 21.327], [4.41, 3.469, 16.614], [9.119, 5.29, 13.386], [1.259, 5.677, 19.725], [5.551, 4.523, 15.984], [8.01, 5.766, 14.578], [9.277, 3.401, 13.184], [2.426, 3.985, 19.6], [6.531, 1.903, 17.383], [1.299, 2.504, 17.396], [1.826, 6.056, 16.966], [7.136, 0.602, 14.871], [6.29, 9.451, 17.271], [4.474, 0.599, 15.905], [4.449, 5.947, 17.607], [9.007, 7.177, 16.718], [6.076, 0.489, 16.375], [2.303, 7.39, 19.429], [9.529, 8.842, 16.634], [6.882, 5.095, 17.269], [5.701, 3.223, 12.776], [0.747, 0.226, 18.906], [10.057, 2.579, 17.017], [9.813, 1.481, 15.751]]}, "run_times": ["melt and quench of 2 cells with the learned potential PET-MAD, 64 runs (173 atoms): 3,276 to 6,754 s each on 4 vCPUs (AMD EPYC).", "r²SCAN relaxation, 128 runs (173 atoms): 110 to 1,056 s each on 16 vCPUs (AMD EPYC, Intel Xeon).", "HSE06 single point, 4 runs (173 atoms): 512 to 878 s each on 16 vCPUs (AMD EPYC, Intel Xeon)."]}